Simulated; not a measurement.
{"formula": "PbS", "space_group": "Fm-3m", "property": "a dopant's or impurity's charge states, levels and formation energy", "of": {"defect": "interstitial Al"}, "series": ["Guests between the atoms in PbS (Fm-3m)", "Al between the atoms in different crystals"], "results": {"r²SCAN+rVV10": {"method": {"name": "r²SCAN+rVV10 supercell at one k-point, searched from several starting structures in PBEsol, corrected for its size, and set against HSE06's band edges, with the energies of the states that are stable or nearly so from a larger supercell of 128 atoms at four k-points", "program": "VASP 6.6.1 for the supercells and the alignment of the band edges, and our DFT code for the host's permittivities, gap in HSE06 and competing phases, with our own scripts for the search, the relaxations and the size correction", "known_error": "As it's run here, against 10 measured levels of interstitials (all in Si or Ge), this method was 0.08 eV off on average, or 7% of the gap (18% at worst), where guessing mid-gap is 27% off. Any that it didn't find in the gap (2) count as at its edge. That passed our mark. For impurities of all sorts it missed our pass mark in Ge, since it lacked over a fifth of the levels and it often mistook the change from one guest to another: 29 levels were 24% of the gap off on average, and mostly too high. The tests of the method as it's run here weren't blind: the calculation, and our rules for which values count, were refined after results on those cases had been seen, though nothing was fitted to them. Formation energies were checked only for 8 interstitial 3d metals in Si, and were 0.43 eV (16%) from measured ones on average, and mostly too low.", "formation_energies": "They are VASP's, all lowered by 0.01 eV, which is our DFT code's difference from it on single points at a charge of +3, each with its own elements. That is because VASP's PAW files here are lighter."}, "values": {"host_band_gap_in_HSE06_eV": 0.8, "stable_charges": [3, 2, 1, 0], "further_charges_may_be_stable": true, "transition_levels": [{"charges": "+3/+2", "rests_on": "a hydrogen-like model with r²SCAN's band mass", "above_valence_band_eV": 0.8, "below_conduction_band_eV": 0.01, "kind": "shallow donor"}, {"charges": "+2/+1", "rests_on": "a hydrogen-like model with r²SCAN's band mass", "above_valence_band_eV": 0.8, "below_conduction_band_eV": 0.0, "kind": "shallow donor"}, {"charges": "+1/0", "rests_on": "a hydrogen-like model with r²SCAN's band mass", "above_valence_band_eV": 0.8, "below_conduction_band_eV": 0.0, "kind": "shallow donor"}], "formation_energy_with_fermi_level_at_valence_band_top_eV": {"+3": -0.02, "+2": 0.78, "+1": 1.57, "0": 2.38}, "formation_energy_with_fermi_level_in_mid_gap_eV": 1.19, "growth_for_these_energies": {"favours_the_defect": "most", "chemical_potentials_from_elements_at_0_K_eV": {"Al": -1.29}, "in_equilibrium_with": ["elemental Pb", "solid PbAl₂S₄ (structure by analogy)"]}}, "bader_charges": {"method": "Bader's partition of r²SCAN+rVV10's density in our DFT code, on VASP's structures and spins, in units of e. They are usually much smaller than formal charges.", "by_the_cell's_charge": {"+3": {"guest": 2.34, "nearest_neighbours": [{"element": "S", "count": 4, "mean_charge": -1.28, "in_the_perfect_crystal": -1.06}]}}}, "second_code": {"method": "Our DFT code repeated the stable states in r²SCAN+rVV10 as single points on VASP's structures and spins, with its own PAW files and its own energies of the elements. It then searched each for a lower electronic state, with the spin free and the atoms held. The structures, the band edges, any change in a larger supercell and any hydrogen-like estimate are taken from the first calculation, so those aren't checked.", "formation_energy_from_the_elements_in_mid_gap": {"VASP_eV": -0.1, "dft_eV": -0.11}, "search_by_charge": {"+3": "It found no state more than 0.05 eV lower."}}}, "HSE06": {"method": {"name": "HSE06 supercell at one k-point, with the atoms relaxed from where r²SCAN+rVV10 left them after a search in PBEsol, and corrected for its size, with r²SCAN+rVV10's changes of energy in a larger supercell of 128 atoms at four k-points", "program": "Our DFT code, after the semilocal runs in VASP 6.6.1, with our own scripts for the search, the relaxations and the size correction", "known_error": "As it's run here, against 9 measured levels of interstitials (all in Si or Ge), this method was 0.13 eV off on average, or 12% of the gap (28% at worst), where guessing mid-gap is 26% off. Any that it didn't find in the gap (2) count as at its edge. That missed our pass mark, since it lacked over a fifth of the levels. It gave no value for 1 more. For impurities of all sorts it missed our pass mark in Ge, since it lacked over a fifth of the levels and it often mistook the change from one guest to another: 30 levels were 24% of the gap off on average, and mostly too high. The tests of the method as it's run here weren't blind: the calculation, and our rules for which values count, were refined after results on those cases had been seen, though nothing was fitted to them."}, "values": {"host_band_gap_eV": 0.8, "stable_charges": [3, 2, 1, 0], "further_charges_may_be_stable": true, "transition_levels": [{"charges": "+3/+2", "rests_on": "a hydrogen-like model with r²SCAN's band mass", "above_valence_band_eV": 0.8, "below_conduction_band_eV": 0.0, "kind": "shallow donor"}, {"charges": "+2/+1", "rests_on": "a hydrogen-like model with r²SCAN's band mass", "above_valence_band_eV": 0.8, "below_conduction_band_eV": 0.0, "kind": "shallow donor"}, {"charges": "+1/0", "rests_on": "a hydrogen-like model with r²SCAN's band mass", "above_valence_band_eV": 0.8, "below_conduction_band_eV": 0.0, "kind": "shallow donor"}]}}, "DD-RSH-CAM": {"method": {"name": "DD-RSH-CAM supercell at one k-point, with the atoms relaxed from where r²SCAN+rVV10 left them after a search in PBEsol, and corrected for its size, with r²SCAN+rVV10's changes of energy in a larger supercell of 128 atoms at four k-points", "program": "Our DFT code, after the semilocal runs in VASP 6.6.1, with our own scripts for the search, the relaxations and the size correction", "known_error": "As it's run here, against 9 measured levels of interstitials (all in Si or Ge), this method was 0.23 eV off on average, or 20% of the gap (54% at worst), and mostly too high, where guessing mid-gap is 26% off. Any that it didn't find in the gap (2) count as at its edge. That missed our pass mark, since it lacked over a fifth of the levels. It gave no value for 1 more. For impurities of all sorts it missed our pass mark in Ge, since it lacked over a fifth of the levels and it often mistook the change from one guest to another: 30 levels were 23% of the gap off on average, and mostly too high. The tests of the method as it's run here weren't blind: the calculation, and our rules for which values count, were refined after results on those cases had been seen, though nothing was fitted to them."}, "values": {"host_band_gap_eV": 0.59, "stable_charges": [3, 2, 1, 0], "further_charges_may_be_stable": true, "transition_levels": [{"charges": "+3/+2", "rests_on": "a hydrogen-like model with r²SCAN's band mass", "above_valence_band_eV": 0.59, "below_conduction_band_eV": 0.0, "kind": "shallow donor"}, {"charges": "+2/+1", "rests_on": "a hydrogen-like model with r²SCAN's band mass", "above_valence_band_eV": 0.59, "below_conduction_band_eV": 0.0, "kind": "shallow donor"}, {"charges": "+1/0", "rests_on": "a hydrogen-like model with r²SCAN's band mass", "above_valence_band_eV": 0.59, "below_conduction_band_eV": 0.0, "kind": "shallow donor"}]}}}, "agreement": "The functionals r²SCAN+rVV10, HSE06 and DD-RSH-CAM agree that this defect can turn positive (a donor level), and that it is stable at a charge of +3, +2, +1 and 0. A level counts here however deep it is, and needn't dope the crystal. Further charges may be stable in each. Of the levels that can be compared, (+3/+2) differs most: r²SCAN+rVV10, HSE06 and DD-RSH-CAM make it shallow by the same hydrogen-like model, and differ by under 1% of the gap. These results aren't independent: the hybrids start from r²SCAN+rVV10's structures and spins, or from each other's, and try no other charge, and r²SCAN+rVV10 takes HSE06's band edges.", "formation_energy_from_the_elements_in_mid_gap": {"about": "The guest comes from its element at 0 K, and any atom that it replaces returns to its own, so no compound limits their chemical potentials. The Fermi level is in the middle of HSE06's gap, and each method has its own lowest charge there. The elements have r²SCAN's structures and magnetic orders in each method, but for weak moments and moves worth under 0.05 eV, and any change that r²SCAN found in a larger supercell is added in each. Unless it's noted otherwise, the r²SCAN and rev-vdW-DF2 values are VASP's, shifted by our DFT code's difference from it on single points in r²SCAN. The HSE06 value comes from the same code and supercells as its levels, with no dispersion forces. The rev-vdW-DF2 value comes from single points in VASP on r²SCAN's structures and spins, at each charge within 0.5 eV of the lowest in r²SCAN. HSE06's and rev-vdW-DF2's formation energies haven't been checked against measurements.", "r²SCAN+rVV10": {"program": "VASP, shifted towards our DFT code", "charge": 3, "energy_eV": -0.11}, "HSE06": {"program": "our DFT code", "charge": 3, "energy_eV": -0.26, "by_charge_with_fermi_level_at_valence_band_top_eV": {"+3": -1.46}}, "rev-vdW-DF2": {"program": "VASP, shifted towards our DFT code", "charge": 3, "energy_eV": 0.16}, "agreement": {"on_the_sign": "they disagree", "spread_eV": 0.42, "spread_as_percent_of_the_mean_size": 238}}, "explaining_quantities": {"about": "These are for the first supercell, and the charges that came out stable, except those whose energy is only an estimate. Each functional relaxes from the last one's structure, and stops once it's predicted to gain under 8 meV more (16 in r²SCAN, after its first step), so distances may be a few hundredths of an Å off its own minimum, or still the last one's. One k-point can split bonds that should be equal, by as much as 6% for a soft centre in a narrow gap, and so a splitting of that size doesn't show a real distortion. A guest's move off its site may be false too. Orbitals are Kohn–Sham ones at the supercell's one k-point, which misses the band edges, and count from that functional's own valence-band top with no correction for the cell's charge, so they aren't transition levels. The nearest atoms needn't all be bonded.", "host_band_edges_on_r²SCAN+rVV10's_structure_with_the_mean_potentials_aligned": {"r²SCAN+rVV10": {"valence_band_top_eV": 0.0, "conduction_band_bottom_eV": 0.6}, "HSE06": {"valence_band_top_eV": -0.15, "conduction_band_bottom_eV": 0.66}}, "host_static_permittivity_in_r²SCAN_principal_values": [217.1, 217.1, 217.1], "r²SCAN+rVV10": {"moments_and_shares": "within VASP's atomic spheres", "by_charge": {"+3": {"nearest_atoms_Å": {"S": [2.26, 2.26, 2.26, 2.26]}, "largest_move_of_a_host_atom_Å": 0.5, "the_cell's_moment_μB": 0, "highest_filled_orbital": {"eV": -0.45, "percent_on_the_guest": 0}, "lowest_empty_orbital": {"eV": 0.79, "percent_on_the_guest": 1}}}}, "HSE06": {"moments_and_shares": "Hirshfeld's and Voronoi's, in our DFT code", "by_charge": {"+3": {"nearest_atoms_Å": {"S": [2.26, 2.26, 2.27, 2.27]}, "largest_move_of_a_host_atom_Å": 0.48, "the_cell's_moment_μB": 0, "highest_filled_orbital": {"eV": -0.49, "percent_on_the_guest": 0}, "lowest_empty_orbital": {"eV": 1.05, "percent_on_the_guest": 2}}}}, "DD-RSH-CAM": {"moments_and_shares": "Hirshfeld's and Voronoi's, in our DFT code", "by_charge": {"+3": {"nearest_atoms_Å": {"S": [2.26, 2.26, 2.26, 2.27]}, "largest_move_of_a_host_atom_Å": 0.48, "the_cell's_moment_μB": 0, "highest_filled_orbital": {"eV": -0.53, "percent_on_the_guest": 0}, "lowest_empty_orbital": {"eV": 0.85, "percent_on_the_guest": 2}}}}}, "structure": {"host": {"relaxed_in": "r²SCAN+rVV10", "relaxed_by": "our DFT code", "cell": {"a": 5.942}, "sites": [["Pb", "4a", 0, 0, 0], ["S", "4b", 0.5, 0.5, 0.5]], "starting_structure": "a measured one from the Crystallography Open Database"}, "defect_in_r²SCAN+rVV10": {"supercell_vectors_Å": [[8.913, 0.0, -8.913], [0.0, 8.913, -8.913], [8.913, 8.913, 0.0]], "the_16_nearest_atoms_from_the_guest_by_charge_Å": {"+3": [["S", 1.32, 1.25, -1.33], ["S", -1.33, 1.25, 1.33], ["S", 1.31, -1.29, 1.31], ["S", -1.32, -1.28, -1.32], ["Pb", 1.77, 1.74, 1.77], ["Pb", -1.78, 1.74, -1.77], ["Pb", 1.74, -1.81, -1.75], ["Pb", -1.75, -1.8, 1.74], ["Pb", 1.48, 4.44, -1.5], ["Pb", -1.5, 4.43, 1.49], ["Pb", 4.47, 1.47, -1.5], ["Pb", -1.51, 1.47, 4.48], ["Pb", 1.5, 1.47, -4.48], ["Pb", -4.48, 1.47, 1.5], ["Pb", 1.49, -4.49, 1.5], ["Pb", 4.48, -1.53, 1.5]]}}}, "notes": {"on all the methods": ["Charges from +3 to +1 were calculated, in a supercell of 54 atoms whose images lie 12.6 Å apart. There, at one mean-value k-point, away from Γ, VASP relaxed 49 defect structures with PBEsol, and then, with r²SCAN+rVV10, the best at each charge that the defect held. A relaxation stops, often at its first step in the second functional, once it is predicted to gain under 4 meV more in the first or 8 meV in the second (16 after its first step), and that gain is counted. One that runs out of steps may have up to 50 meV left. The size correction (after Kumagai and Oba) uses a static permittivity of over 200. Of the structures in PBEsol, 40 began from random places, at charges of +3 and +1, and two of these came to no usable end. An earlier best structure at each such charge was also relaxed further in PBEsol, towards a tolerance of 0.2 meV. Where PBEsol left other forms near the best there, the lowest few were relaxed in r²SCAN+rVV10 too. Last, one in PBEsol began from the best structure of a nearby charge. That stage, with its finds carried to nearby charges, lowered the first supercell's own state by 0.43 eV at +1.", "At a charge of +3, it has 4 S at 2.26 Å.", "No run was made at a charge of 0, so a deeper state there isn't ruled out. No run was made at a negative charge, since the search stops where PBEsol shows no level of the defect's own for more electrons, so such a state isn't ruled out.", "Only its likeliest places and some random ones were calculated, so a lower one may have been missed.", "A guest that takes a host atom's site, and leaves that atom between the others, can count as this defect too, but the search often misses such forms. The values aren't compared with those of the two as separate defects, which may cost less.", "Only the nearest neighbours are listed, so longer bonds may be left out.", "Every value leaves out spin–orbit coupling, which in r²SCAN+rVV10 narrows the host's gap by 0.48 eV (82%).", "The host was relaxed with its symmetry kept. On a coarser k-mesh that both codes took, VASP's gap with the supercell's PAW files differs from our DFT code's in HSE06 by +0.011 eV (+1.4%), and in DD-RSH-CAM by +0.051 eV (+8.7%). The conduction-band bottom is set by our DFT code's gap, so depths below it from VASP's cells would change by as much against VASP's own.", "DD-RSH-CAM's share of exact exchange comes from the electronic permittivity in r²SCAN, and wasn't made self-consistent. Fitted to the screening in the random-phase approximation on r²SCAN's bands, its inverse range is 1.22 Å⁻¹.", "Spin–orbit coupling closes the host's gap in r²SCAN, or nearly does, and may invert its bands, so that gap's change may understate how far the edges move.", "The search can still miss a lower structure. In 91 settled defects of a random sample, twelve further random starting structures at each charge that they held lowered the least energy at some Fermi level by over 0.1 eV in 11, in r²SCAN's first supercell. The median of those falls was 0.4 eV (17% of the gap), and the largest 1.9 eV. Counting unstable charges too, 27 of 424 states fell by over 0.1 eV. This record's search had one more round than was tested there, and how often that still misses a structure wasn't measured.", "At a charge of +1, the search's last stage replaced its earlier state, for a gain of under 0.5 eV. That earlier state could still be the lower in a larger supercell or a hybrid.", "To scale any error here, 0.1 eV is 12% of this crystal's gap in HSE06. The tests and other runs of ours that the methods' notes cite mostly used earlier builds of the programs."], "on r²SCAN+rVV10": ["Aligned by the mean electrostatic potential, HSE06's valence-band top lies 0.15 eV below r²SCAN+rVV10's, and its conduction-band bottom 0.06 eV above r²SCAN+rVV10's, whose gap is 0.60 eV with the supercell's settings. Unless it is said below, a deep level stays put while those edges move, so its depth changes by that edge's shift.", "With r²SCAN+rVV10, VASP also relaxed the states that are stable or nearly so in a larger supercell, of 128 atoms whose images lie 16.8 Å apart, and corrected them likewise. That changed their energies by −0.02 eV at +3 and +0.26 eV at +1. In that cell they and the perfect crystal were last relaxed with four k-points in place of one, which by itself changed their energies by up to 0.04 eV. The results include those changes, while the structures are the first cell's. Any other charge takes the change of the nearest one that was repeated. Counting from the valence-band top, the first cell alone gave (+3/+1) at 0.72 eV; (+1/0) shallow, under 0.01 eV from the conduction-band bottom by a hydrogen-like model.", "The level (+3/+2) is shallow: no deeper state of its electron was found by a search that began in PBEsol, and a hydrogen-like model with a calculated band mass of 0.19 free-electron masses binds it by under 0.01 eV. The level (+2/+1) is shallow: no deeper state of its electron was found by a search that began in PBEsol, and a hydrogen-like model with a calculated band mass of 0.19 free-electron masses binds it by under 0.01 eV. The level (+1/0) is shallow: no supercell had that charge, and a hydrogen-like model with a calculated band mass of 0.19 free-electron masses binds it by under 0.01 eV.", "At a charge of +1 it or the atoms near it can rearrange, but the best such structure that was found misses being stable by 0.13 eV where it comes nearest: it has 3 S at 2.25 Å and 1 Pb at 2.66 Å, and one Pb atom has moved 1.5 Å away from it.", "From its element at 0 K, whatever else that would form, it costs 1.29 eV less.", "With the Fermi level less than 0.01 eV above the valence-band top its energy is below zero, so it would form until it had pushed the Fermi level back.", "The chemical potentials rest on energies at 0 K in r²SCAN+rVV10, by our DFT code, of the elements, the host and any competing phases, each relaxed within its symmetry and searched for lower magnetic states in small cells. Those phases were picked from lists of known and predicted crystals by earlier calculations and learned potentials' estimates, so one may have been missed. Unmeasured cells that seem to be only the host with a little of the guest weren't counted."], "on HSE06": ["Our DFT code then relaxed the perfect cell and three of the defect's structures in HSE06, on the same lattice but without dispersion forces. The perfect cell's atoms hardly moved. The valence-band top is the perfect cell's highest level, moved by HSE06's step from its k-point to the true top, and the gap of 0.8 eV is HSE06's by our DFT code.", "At each structure's end our DFT code searched for a lower electronic state, with the net spin free. The atoms were held in that search, so it can miss a state that is lower only once they have moved. For the states that count it found none more than 0.03 eV lower.", "With r²SCAN+rVV10, VASP also relaxed the states that are stable or nearly so in a larger supercell, of 128 atoms whose images lie 16.8 Å apart, and corrected them likewise. That changed their energies by −0.02 eV at +3 and +0.26 eV at +1. In that cell they and the perfect crystal were last relaxed with four k-points in place of one, which by itself changed their energies by up to 0.04 eV. HSE06 wasn't run in that cell, and its energies at those charges are given the same changes. Any other charge takes the change of the nearest one that was repeated.", "As the Fermi level rises through the gap, the defect's charge goes from +3 to +2, then +1, then 0. (+3/+2) is shallow: no deeper state of its electron was found, and a hydrogen-like model with a calculated band mass of 0.19 free-electron masses binds it by under 0.01 eV. (+2/+1) is shallow: no deeper state of its electron was found, and a hydrogen-like model with a calculated band mass of 0.19 free-electron masses binds it by under 0.01 eV. (+1/0) is shallow: no supercell had that charge, and a hydrogen-like model with a calculated band mass of 0.19 free-electron masses binds it by under 0.01 eV. No negative state was found to be stable in the gap.", "Counting from the valence-band top, the study from r²SCAN+rVV10's energies, in the same gap, has (+3/+2) shallow, under 0.01 eV from the conduction-band bottom by a hydrogen-like model; (+2/+1) shallow, under 0.01 eV from the conduction-band bottom by a hydrogen-like model; (+1/0) shallow, under 0.01 eV from the conduction-band bottom by a hydrogen-like model.", "At a charge of +1 it can rearrange, but the best such structure that was found misses being stable by 0.18 eV where it comes nearest: it has 3 S at 2.25 Å and 1 Pb at 2.65 Å, and one Pb atom has moved 1.5 Å away from it.", "The defect's own relaxation in HSE06 gained 0.02 eV at +3, 0.02 eV at +2 and 0.03 eV at +1.", "A shallow level's depth isn't the hybrid's own, since the model takes the mass and permittivity that the study in r²SCAN used."], "on DD-RSH-CAM": ["Our DFT code then relaxed the perfect cell and three of the defect's structures in DD-RSH-CAM, on the same lattice but without dispersion forces. The perfect cell's atoms hardly moved. The valence-band top is the perfect cell's highest level, moved by DD-RSH-CAM's step from its k-point to the true top, and the gap of 0.6 eV is DD-RSH-CAM's by our DFT code. DD-RSH-CAM's share of exact exchange falls from 100% at short range to 7% at long range, which is the inverse of the crystal's electronic permittivity, and is half way between at 0.4 Å.", "At each structure's end our DFT code searched for a lower electronic state, with the net spin free. The atoms were held in that search, so it can miss a state that is lower only once they have moved. For the states that count it found none more than 0.03 eV lower.", "With r²SCAN+rVV10, VASP also relaxed the states that are stable or nearly so in a larger supercell, of 128 atoms whose images lie 16.8 Å apart, and corrected them likewise. That changed their energies by −0.02 eV at +3 and +0.26 eV at +1. In that cell they and the perfect crystal were last relaxed with four k-points in place of one, which by itself changed their energies by up to 0.04 eV. DD-RSH-CAM wasn't run in that cell, and its energies at those charges are given the same changes. Any other charge takes the change of the nearest one that was repeated.", "As the Fermi level rises through the gap, the defect's charge goes from +3 to +2, then +1, then 0. (+3/+2) is shallow: no deeper state of its electron was found, and a hydrogen-like model with a calculated band mass of 0.19 free-electron masses binds it by under 0.01 eV. (+2/+1) is shallow: no deeper state of its electron was found, and a hydrogen-like model with a calculated band mass of 0.19 free-electron masses binds it by under 0.01 eV. (+1/0) is shallow: no supercell had that charge, and a hydrogen-like model with a calculated band mass of 0.19 free-electron masses binds it by under 0.01 eV. No negative state was found to be stable in the gap.", "Counting from the valence-band top, the study from r²SCAN+rVV10's energies, in HSE06's gap of 0.8 eV, has (+3/+2) shallow, under 0.01 eV from the conduction-band bottom by a hydrogen-like model; (+2/+1) shallow, under 0.01 eV from the conduction-band bottom by a hydrogen-like model; (+1/0) shallow, under 0.01 eV from the conduction-band bottom by a hydrogen-like model.", "At a charge of +1 it can rearrange, but the best such structure that was found misses being stable by 0.31 eV where it comes nearest: it has 3 S at 2.25 Å and 1 Pb at 2.67 Å, and one Pb atom has moved 1.5 Å away from it.", "In DD-RSH-CAM some of the charge is in a band at a charge of +2, so that state is left out.", "The defect's own relaxation in DD-RSH-CAM gained 0.01 eV at +3 and 0.02 eV at +1.", "These further numbers aren't settled. A state at a charge of +2 isn't counted, since some of the charge is in a band. If it is counted, then by DD-RSH-CAM's own states, at +3, +2 and +1, (+3/+2) lies 0.20 eV inside the conduction band. The energy of so spread an electron depends on the cell. At its one k-point, the perfect crystal's lowest empty level lies 0.37 eV above the conduction-band bottom, and the electron gains up to 0.12 eV by exchange with itself.", "A shallow level's depth isn't the hybrid's own, since the model takes the mass and permittivity that the study in r²SCAN used."]}, "run_times": ["HSE06 single point, with a search for lower states, in our DFT code (54 atoms): 236 s on 8 vCPUs (AMD EPYC).", "HSE06 relaxation, with a search for lower states, in our DFT code, 4 runs (54 to 55 atoms): 85 to 597 s each on 8 vCPUs (AMD EPYC).", "HSE06 band edges of the host in our DFT code (2 atoms): 5 s on 16 vCPUs (AMD EPYC).", "DD-RSH-CAM single point, with a search for lower states, in our DFT code (54 atoms): 211 s on 8 vCPUs (AMD EPYC).", "DD-RSH-CAM relaxation, with a search for lower states, in our DFT code, 4 runs (54 to 55 atoms): 161 to 797 s each on 8 vCPUs (AMD EPYC, Intel Xeon).", "DD-RSH-CAM band edges of the host in our DFT code (2 atoms): 6 s on 16 vCPUs (AMD EPYC).", "HSE06 single point of a reference in our DFT code (1 atoms): 11 s on 8 vCPUs (AMD EPYC).", "r²SCAN+rVV10 single point, with a search for lower states, in our DFT code, 2 runs (54 to 55 atoms): 29 to 54 s each on 8 vCPUs (AMD EPYC).", "r²SCAN+rVV10 single point of a reference in our DFT code (1 atoms): 3 s on 8 vCPUs (AMD EPYC)."]}